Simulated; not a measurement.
{"formula": "Rb2MnMoN4", "space_group": "C2", "property": "relaxed structure and formation energy", "method": {"name": "r²SCAN", "program": "dft", "known_error": "On magnetic metals in our tests, it missed measured formation enthalpies by 0.08 eV per atom and volumes by 2% on average. Its competing phases and elements may have used any of our builds. Put on one zero, their energies agreed within 0.13 meV per atom in nine of ten, but about one magnetic run in fifty ended in another state."}, "notes": ["The hull is built from a list of measured and predicted phases of these elements, in the same method. Most of those were relaxed by a learned potential and then loosely by DFT, which in a few left the potential's cell as it was.", "In our tests the cohesive energies of 22 transition metals missed by 0.4 eV per atom on average, and a compound carries its elements' errors in proportion.", "The states at the Fermi level are averaged over about 0.1 eV.", "A label such as Rb1 counts that element's sites, in the structure's order.", "Our list of phases has no other structure of this formula, so none was compared.", "r²SCAN can give a metal moments that are too large, or that the real one lacks, and can choose the wrong order."], "caution": "Some of these results are doubtful; see the notes after them.", "structure": {"cell": {"a": 8.397, "b": 8.383, "c": 8.064, "beta": 90.46}, "sites": [["Rb", "2a", 0, 0, 0], ["Rb", "2b", 0, 0.4444, 0.5], ["Rb", "4c", 0.2253, 0.7261, 0.2608], ["Mn", "2a", 0, 0.4518, 0], ["Mn", "2b", 0, 0.9976, 0.5], ["Mo", "4c", 0.2291, 0.7248, 0.7555], ["N", "4c", 0.0878, 0.5795, 0.8388], ["N", "4c", 0.1155, 0.8796, 0.6322], ["N", "4c", 0.1243, 0.1186, 0.381], ["N", "4c", 0.1667, 0.3211, 0.0726]], "relaxed_in": "r²SCAN", "before_relaxation": {"source": "a calculated one from the Open Quantum Materials Database", "space_group": "I-4", "cell": {"a": 5.808, "c": 8.421}, "sites": [["Rb", "2a", 0, 0, 0], ["Rb", "2c", 0, 0.5, 0.25], ["Mn", "2b", 0, 0, 0.5], ["Mo", "2d", 0, 0.5, 0.75], ["N", "8g", 0.0477, 0.2412, 0.6208]]}}, "values": {"formation_energy_eV_per_atom": -0.48, "energy_above_hull_meV_per_atom": 57, "cohesive_energy_eV_per_atom": 4.17, "band_gap_eV": 0.0, "states_at_fermi_level_per_eV_per_atom": 0.12, "unenhanced_sommerfeld_coefficient_mJ_per_K2_per_mol_of_atoms": 0.28, "density_g_per_cm3": 4.42, "volume_Å3_per_atom": 17.74, "magnetic_order": "ferrimagnetic", "kind_of_order_is_decided_in_this_method": false, "net_moment_μB_per_formula_unit": 0.99, "dimensions_of_bonding": 3, "is_polar": true, "nearest_neighbours_Å": {"Mn–N": 1.74, "Mo–N": 1.82, "Rb–N": 2.95}, "neighbours": {"Rb1": "8 N at 3.09 to 3.39 Å [4 more N at 3.75 to 3.83 Å]", "Rb2": "8 N (4 at 3.04 to 3.08 and 4 at 3.45 to 3.60 Å), 4 Rb (2 at 3.51 and 2 at 3.60 Å) and 4 Mo (2 at 3.59 and 2 at 3.66 Å) [4 more N at 3.87 to 3.92 Å]", "Rb3": "9 N at 2.95 to 3.59 Å, 4 Rb at 3.51 to 3.66 Å and 4 Mn at 3.54 to 3.66 Å [2 more N at 3.75 to 3.79 Å]", "Mn1": "4 N (2 at 1.84 and 2 at 1.87 Å) [MnN₄ tetrahedron, angles 105 to 115°]", "Mn2": "4 N (2 at 1.74 and 2 at 1.75 Å) [MnN₄ tetrahedron]", "Mo": "4 N at 1.82 to 1.89 Å [MoN₄ tetrahedron]", "N1": "1 Mo at 1.83 Å, 1 Mn at 1.84 Å (Mo–N–Mn 155°) and 3 Rb (1 at 3.01, 1 at 3.04 and 1 at 3.45 Å)", "N2": "1 Mn at 1.74 Å, 1 Mo at 1.89 Å (Mn–N–Mo 171°) and 5 Rb at 3.26 to 3.45 Å", "N3": "1 Mn at 1.75 Å, 1 Mo at 1.88 Å (Mn–N–Mo 173°) and 6 Rb at 3.08 to 3.60 Å", "N4": "1 Mo at 1.82 Å, 1 Mn at 1.87 Å (Mo–N–Mn 148°) and 3 Rb (1 at 2.95, 1 at 3.09 and 1 at 3.23 Å)"}, "shortest_distances_of_other_pairs_Å": {"Rb–Mo": 3.54, "Mn–Mo": 3.55}, "lowest_mixture_of_other_formulas": [{"formula": "Rb10Mo6N15", "space_group": "R-3c", "share_of_atoms": 0.596, "formation_energy_eV_per_atom": -0.574, "structure_is_by_analogy": true}, {"formula": "MnN", "space_group": "Fm-3m", "share_of_atoms": 0.25, "formation_energy_eV_per_atom": -0.587, "structure_is_from": "the Materials Project"}, {"formula": "RbN2", "space_group": "Cmcm", "share_of_atoms": 0.086, "formation_energy_eV_per_atom": -0.19, "structure_is_from": "Alexandria"}, {"formula": "Rb3MoN3", "space_group": "Cmcm", "share_of_atoms": 0.067, "formation_energy_eV_per_atom": -0.471, "structure_is_by_analogy": true}], "energy_above_that_mixture_meV_per_atom": 57}, "notes_on_the_results": {"notes": ["DFT reaches this structure both by itself and after a learned potential has taken the relaxation's first steps. No distortion of lower symmetry was looked for, except any that an order of spins or orbitals brings, so the crystal may be unstable against one.", "The crystal's relaxation began in space group I-4 with 8 atoms in the primitive cell, and didn't keep that symmetry.", "Through its 4 N, each Mn shares corners with 4 Mo. Through its 4 N, Mo shares corners with 4 Mn. That count leaves out Rb.", "The formation energy is relative to bcc Rb, antiferromagnetic δ-Mn (lower in r²SCAN than its usual form), bcc Mo and N₂ molecules.", "The magnetic order is undecided, since the states that were compared may fill their orbitals differently.", "It has no gap, as the valence and conduction bands overlap, by at least 0.62 eV.", "Without a U, r²SCAN may turn an insulating nitride with moments into a metal: in our tests HSE06 opened a gap of over 0.3 eV in 12 of 40 such metals."]}, "run_times": {"relaxation_and_ground_state": ["The learned potential PET-OMat, first guess at the structure, which DFT may not use (8 atoms): 8 s on 4 vCPUs (Intel Xeon).", "r²SCAN single point, 15 runs (8 atoms): from 11 s (4×4×4 k-mesh, spin-polarised) to 28 s (384 k-points, spin-polarised, light settings) on 4 vCPUs, summing to 4.6 min.", "r²SCAN single point, 17 runs (spin-polarised): from 8 s (8 atoms, 8×8×8 k-mesh, light settings) to 3.5 min (32 atoms, 180 k-points) on 16 vCPUs, summing to 15 min.", "r²SCAN relaxation, 10 runs: from 8 s (8 atoms, 5×5×5 k-mesh, spin-polarised, 4 steps) to 5.2 min (32 atoms, 84 k-points, spin-polarised, 19 steps) on 16 vCPUs (Intel Xeon), summing to 14 min.", "r²SCAN single point with band energies, 2 runs (16 atoms, 300 k-points, spin-polarised): 52 s (bands at 20 k-points) and 69 s (bands at 219 k-points) on 16 vCPUs (Intel Xeon).", "Together these used 8.6 vCPU-hours."]}}